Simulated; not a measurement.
{"material": "amorphous Si₀.₈Ga₀.₂O₁.₉ on Ge", "family": "amorphous insulators on silicon, germanium and other cubic channels", "design": {"channel": "Ge", "host": "Si", "guest": "Ga", "share": 0.2, "nitrogen": 0}, "what": "one periodic stack of amorphous Si₀.₈Ga₀.₂O₁.₉ and Ge(001), with two interfaces", "formula": "Ga10Ge88O111Si40", "method": "A stack is periodic, with two abrupt interfaces on Ge(001), and has no native oxide, interlayer, hydrogen or fixed charge. The insulator has just enough extra anions to take the electrons of the faces' cut bonds. The insulator was melted and quenched between the faces by the learned potential PET-MAD, with every mass set to 25 u, under restraints that keep the channel whole, its back bonds free of anions, the anions apart and the film unpolarised. Then r²SCAN relaxed it for up to about eight steps at one k-point, with the channel's inner planes held, and lined up the two sides by the potentials at their atoms. The insulator's edges are medians over 6 cells of the glass alone, which PET-MAD quenched and r²SCAN relaxed. They are from PBE0 with 1/ε∞ of exact exchange, in one snapshot of PET-MAD's zero-point and 300 K vibrations. The channel's edges are HSE06's at r²SCAN's lattice, with the valence edge raised as spin–orbit coupling raises r²SCAN's. The code is our DFT code, but for the channel's lattice and spin–orbit shift and the glass's ε∞, which are VASP's.", "check_against_measurements": {"summary": "This method failed its check, against internal photoemission from one group on 12 channels and photoemission from seven groups on silicon. Between channels, a change in the insulator's conduction edge over the channel's valence edge was 0.68 eV off (root mean square), where 0.5 was allowed and predicting no change gives 0.70. A change of insulator was 0.69 eV off for electrons, against 0.64, and 0.87 for holes, against 0.92. Without silica, both were about twice as far off as predicting no change. Against internal photoemission, the conduction edges of insulators other than silica lay 0.5 eV too low on silicon, on average, and 0.5 eV too high on germanium. Barriers for holes were 0.7 eV too high on average, and Al₂O₃'s and HfO₂'s on silicon 0.9 to 2.3 eV too high. Nine of the alloy channels weren't compared, SiGe among them. The channel's gap, which the barrier for electrons subtracts, is unchecked, as are the density, the permittivity and the bonds.", "properties": {}}, "caveats": ["The potential feels no long-range field, and it sets where the ions near the interface end up, and so the interface's dipole. Melting eight pairs again in r²SCAN moved their mean barriers by up to 0.7 eV, and the standard errors leave that out.", "A stack has a gap if r²SCAN gives it over 0.3 eV at its one k-point. The others are averaged in, and the mean is unsound if they are the majority.", "By our own rule, a cell is partly crystallised if its cations' strongest Bragg peak is over half a perfect crystal's. Glassy ones have 0.15 to 0.4 of it, and some lie between.", "The hybrid's gaps of these glasses can miss those of real films by about 2 eV either way. Silica's is 9.9 eV against a measured 8.9 (Afanas'ev and Stesmans, 2000)."], "this_stack": {"electron_barrier_ev": 3.591, "hole_barrier_ev": 4.01, "r2scan_gap_at_one_k_point_ev": 0.583}, "mean_of_all_stacks": {"electron_barrier_ev": 3.318, "hole_barrier_ev": 4.284, "percent_with_a_gap": 90.0}, "partly_crystallised": false, "strongest_bragg_peak_of_the_cations": 0.177, "mean_atom_of_the_channel_faces": {"bonds_to_insulator_anions": 1.875, "bonds_to_insulator_cations": 0.0, "bonds_along_the_face": 0.125, "share_with_under_four_bonds": 0.062}, "largest_force_left_ev_angstrom": 0.293, "quench_ps": 13.8, "structure_from_learned_potential": {"lattice_angstrom": [[11.361, 0.0, 0.0], [0.0, 11.361, 0.0], [0.0, 0.0, 33.948]], "sites_fractional": [["Ge", 0.065, 0.0556, 0.418], ["Ge", 0.2149, 0.2231, 0.4122], ["Ge", 0.0122, 0.5172, 0.4177], ["Ge", 0.3184, 0.7837, 0.4392], ["Ge", 0.4819, 0.0016, 0.406], ["Ge", 0.6962, 0.21, 0.4229], ["Ge", 0.5033, 0.5231, 0.4161], ["Ge", 0.7238, 0.7261, 0.4183], ["Ge", 0.1168, 0.3781, 0.3755], ["Ge", 0.3618, 0.133, 0.3686], ["Ge", 0.1413, 0.8708, 0.3827], ["Ge", 0.3616, 0.6447, 0.3796], ["Ge", 0.6182, 0.3733, 0.3788], ["Ge", 0.8744, 0.1233, 0.3841], ["Ge", 0.6213, 0.8687, 0.3751], ["Ge", 0.8762, 0.6311, 0.3763], ["Ge", 0.9913, 0.2489, 0.3361], ["Ge", 0.2426, 0.9939, 0.3331], ["Ge", 0.0036, 0.7591, 0.3369], ["Ge", 0.2488, 0.504, 0.3368], ["Ge", 0.5009, 0.2544, 0.3337], ["Ge", 0.7536, 0.9988, 0.3374], ["Ge", 0.4958, 0.7475, 0.3341], ["Ge", 0.7506, 0.4981, 0.3368], ["Ge", 0.125, 0.125, 0.2928], ["Ge", 0.375, 0.375, 0.2928], ["Ge", 0.125, 0.625, 0.2928], ["Ge", 0.375, 0.875, 0.2928], ["Ge", 0.625, 0.125, 0.2928], ["Ge", 0.875, 0.375, 0.2928], ["Ge", 0.625, 0.625, 0.2928], ["Ge", 0.875, 0.875, 0.2928], ["Ge", 0.0, 0.0, 0.251], ["Ge", 0.25, 0.25, 0.251], ["Ge", 0.0, 0.5, 0.251], ["Ge", 0.25, 0.75, 0.251], ["Ge", 0.5, 0.0, 0.251], ["Ge", 0.75, 0.25, 0.251], ["Ge", 0.5, 0.5, 0.251], ["Ge", 0.75, 0.75, 0.251], ["Ge", 0.125, 0.375, 0.2092], ["Ge", 0.375, 0.125, 0.2092], ["Ge", 0.125, 0.875, 0.2092], ["Ge", 0.375, 0.625, 0.2092], ["Ge", 0.625, 0.375, 0.2092], ["Ge", 0.875, 0.125, 0.2092], ["Ge", 0.625, 0.875, 0.2092], ["Ge", 0.875, 0.625, 0.2092], ["Ge", 0.0, 0.25, 0.1673], ["Ge", 0.25, 0.0, 0.1673], ["Ge", 0.0, 0.75, 0.1673], ["Ge", 0.25, 0.5, 0.1673], ["Ge", 0.5, 0.25, 0.1673], ["Ge", 0.75, 0.0, 0.1673], ["Ge", 0.5, 0.75, 0.1673], ["Ge", 0.75, 0.5, 0.1673], ["Ge", 0.125, 0.125, 0.1255], ["Ge", 0.375, 0.375, 0.1255], ["Ge", 0.125, 0.625, 0.1255], ["Ge", 0.375, 0.875, 0.1255], ["Ge", 0.625, 0.125, 0.1255], ["Ge", 0.875, 0.375, 0.1255], ["Ge", 0.625, 0.625, 0.1255], ["Ge", 0.875, 0.875, 0.1255], ["Ge", 0.0071, 0.9925, 0.0839], ["Ge", 0.2591, 0.2424, 0.0836], ["Ge", 0.005, 0.4987, 0.0819], ["Ge", 0.2564, 0.7469, 0.0847], ["Ge", 0.4984, 0.0019, 0.0825], ["Ge", 0.7534, 0.2451, 0.0806], ["Ge", 0.5078, 0.4895, 0.085], ["Ge", 0.7546, 0.753, 0.0855], ["Ge", 0.1484, 0.3787, 0.0422], ["Ge", 0.3835, 0.1255, 0.0368], ["Ge", 0.1349, 0.8681, 0.0428], ["Ge", 0.3897, 0.6233, 0.0472], ["Ge", 0.6179, 0.3651, 0.038], ["Ge", 0.8893, 0.1165, 0.0409], ["Ge", 0.6289, 0.8752, 0.0454], ["Ge", 0.8886, 0.6419, 0.0432], ["Ge", 0.0435, 0.2294, 0.0042], ["Ge", 0.2344, 0.0079, 0.9989], ["Ge", 0.0466, 0.7268, 0.9965], ["Ge", 0.2693, 0.5248, 0.9985], ["Ge", 0.4293, 0.3094, 0.9974], ["Ge", 0.7594, 0.9815, 0.0017], ["Ge", 0.5276, 0.7288, 0.0056], ["Ge", 0.7347, 0.5289, 0.0114], ["O", 0.4517, 0.6393, 0.7037], ["Si", 0.7378, 0.1669, 0.9373], ["O", 0.4405, 0.8723, 0.5279], ["O", 0.6087, 0.9782, 0.7219], ["O", 0.7013, 0.2387, 0.4737], ["O", 0.5474, 0.3022, 0.834], ["O", 0.6523, 0.4852, 0.821], ["O", 0.0087, 0.0416, 0.5447], ["O", 0.6908, 0.4787, 0.9047], ["O", 0.6784, 0.2157, 0.5485], ["O", 0.2484, 0.4454, 0.6284], ["Si", 0.9101, 0.0097, 0.8856], ["Si", 0.2323, 0.6051, 0.7962], ["Si", 0.2913, 0.3322, 0.7864], ["O", 0.2182, 0.1156, 0.524], ["Ga", 0.406, 0.9031, 0.9352], ["Si", 0.9283, 0.8069, 0.6978], ["Ga", 0.0329, 0.0484, 0.6731], ["Si", 0.5436, 0.767, 0.8844], ["Si", 0.7458, 0.708, 0.5071], ["O", 0.6078, 0.961, 0.5748], ["O", 0.8216, 0.3921, 0.724], ["Si", 0.4726, 0.7402, 0.5139], ["O", 0.4302, 0.1422, 0.878], ["O", 0.4321, 0.4754, 0.4586], ["O", 0.4907, 0.2775, 0.5098], ["O", 0.4159, 0.8692, 0.6896], ["Si", 0.783, 0.8083, 0.9253], ["O", 0.7261, 0.3539, 0.6059], ["Si", 0.2228, 0.6897, 0.8596], ["Si", 0.0844, 0.1885, 0.7494], ["O", 0.3265, 0.6797, 0.8241], ["Si", 0.7326, 0.9525, 0.7437], ["Si", 0.8968, 0.3816, 0.9515], ["O", 0.2593, 0.4644, 0.7964], ["O", 0.8608, 0.4747, 0.9856], ["O", 0.6263, 0.2857, 0.7435], ["Ga", 0.0851, 0.611, 0.7248], ["O", 0.1844, 0.8117, 0.8775], ["O", 0.4371, 0.8594, 0.8855], ["O", 0.0654, 0.0698, 0.7747], ["O", 0.4265, 0.1008, 0.7084], ["O", 0.6239, 0.1925, 0.9103], ["O", 0.8729, 0.4584, 0.7941], ["O", 0.7874, 0.2916, 0.9516], ["O", 0.8551, 0.8773, 0.8914], ["O", 0.4371, 0.7268, 0.4676], ["O", 0.2145, 0.6262, 0.5854], ["O", 0.1443, 0.6097, 0.9846], ["O", 0.2166, 0.6463, 0.7515], ["O", 0.0, 0.0732, 0.6232], ["Ga", 0.5654, 0.3897, 0.7855], ["O", 0.7629, 0.7801, 0.465], ["O", 0.365, 0.5181, 0.9569], ["O", 0.2692, 0.23, 0.5916], ["O", 0.0869, 0.5945, 0.6555], ["Si", 0.4172, 0.7358, 0.6695], ["O", 0.5076, 0.7404, 0.634], ["O", 0.8191, 0.6697, 0.9272], ["O", 0.8172, 0.879, 0.7148], ["O", 0.7616, 0.5666, 0.4988], ["O", 0.4313, 0.7896, 0.9722], ["O", 0.408, 0.0677, 0.566], ["Si", 0.9684, 0.7537, 0.5595], ["O", 0.8958, 0.2432, 0.5741], ["O", 0.7278, 0.8763, 0.6336], ["O", 0.7378, 0.1129, 0.6144], ["O", 0.2634, 0.6026, 0.8951], ["Ga", 0.5822, 0.4259, 0.8711], ["O", 0.883, 0.0585, 0.8423], ["Si", 0.0799, 0.1121, 0.511], ["Si", 0.7594, 0.2284, 0.5867], ["O", 0.6109, 0.5013, 0.7415], ["Si", 0.4979, 0.9878, 0.6908], ["Si", 0.6537, 0.7583, 0.797], ["O", 0.1323, 0.117, 0.9843], ["O", 0.7627, 0.6673, 0.7897], ["O", 0.0401, 0.4641, 0.7363], ["O", 0.09, 0.3678, 0.5771], ["O", 0.1933, 0.7877, 0.4691], ["O", 0.975, 0.7186, 0.7311], ["Si", 0.2728, 0.1036, 0.5683], ["O", 0.2905, 0.6811, 0.6559], ["O", 0.4005, 0.6443, 0.5394], ["O", 0.8958, 0.723, 0.6596], ["O", 0.7031, 0.8853, 0.7849], ["O", 0.9203, 0.4352, 0.53], ["Ga", 0.1202, 0.886, 0.9188], ["O", 0.4383, 0.2661, 0.9476], ["O", 0.5646, 0.0608, 0.5072], ["O", 0.3152, 0.2583, 0.8262], ["Ga", 0.9163, 0.0747, 0.7924], ["O", 0.0342, 0.247, 0.5116], ["O", 0.9698, 0.6271, 0.4854], ["Si", 0.4881, 0.1569, 0.9214], ["Si", 0.6836, 0.3948, 0.7168], ["O", 0.8016, 0.8691, 0.9688], ["O", 0.6344, 0.6263, 0.9866], ["O", 0.1925, 0.0051, 0.5905], ["Si", 0.6074, 0.1979, 0.5083], ["O", 0.9958, 0.8614, 0.5899], ["Ga", 0.4886, 0.1786, 0.7485], ["Si", 0.5764, 0.6414, 0.7257], ["O", 0.25, 0.9389, 0.951], ["O", 0.4318, 0.4365, 0.8864], ["O", 0.1259, 0.6282, 0.8289], ["O", 0.0149, 0.309, 0.9607], ["O", 0.644, 0.815, 0.9149], ["Ga", 0.667, 0.7288, 0.6431], ["O", 0.6114, 0.7231, 0.5211], ["O", 0.1234, 0.6059, 0.4376], ["O", 0.496, 0.6429, 0.9021], ["Si", 0.7846, 0.5498, 0.8143], ["O", 0.4203, 0.335, 0.7631], ["Si", 0.8909, 0.511, 0.4915], ["Si", 0.9294, 0.3998, 0.7549], ["Si", 0.7405, 0.4674, 0.6336], ["Si", 0.3876, 0.5511, 0.9103], ["O", 0.8804, 0.4908, 0.6448], ["Si", 0.2156, 0.5866, 0.6312], ["O", 0.8369, 0.7601, 0.5394], ["O", 0.0446, 0.0108, 0.8989], ["O", 0.0314, 0.8991, 0.6868], ["O", 0.0726, 0.1691, 0.7027], ["O", 0.6966, 0.5905, 0.6169], ["O", 0.4814, 0.1161, 0.798], ["O", 0.8352, 0.5893, 0.8559], ["O", 0.9152, 0.4367, 0.4507], ["Si", 0.2287, 0.3654, 0.5882], ["O", 0.1962, 0.5772, 0.5077], ["O", 0.2601, 0.2673, 0.4595], ["Si", 0.2787, 0.5754, 0.5458], ["O", 0.0509, 0.0481, 0.4697], ["O", 0.6047, 0.7522, 0.8415], ["O", 0.6911, 0.0978, 0.9763], ["O", 0.5499, 0.0209, 0.648], ["O", 0.9636, 0.6395, 0.5896], ["Si", 0.5058, 0.9888, 0.5437], ["Si", 0.9845, 0.3226, 0.5487], ["O", 0.073, 0.755, 0.5277], ["Si", 0.659, 0.9905, 0.6182], ["O", 0.5784, 0.1066, 0.4279], ["O", 0.6614, 0.4191, 0.6716], ["O", 0.8004, 0.0712, 0.7567], ["O", 0.8382, 0.095, 0.9159], ["O", 0.6285, 0.6072, 0.4293], ["Si", 0.9513, 0.6123, 0.636], ["Ga", 0.3835, 0.3413, 0.4798], ["O", 0.6773, 0.6852, 0.6971], ["O", 0.4735, 0.0415, 0.9476], ["O", 0.9716, 0.2668, 0.7669], ["O", 0.2039, 0.261, 0.7581], ["Si", 0.8125, 0.5514, 0.9007], ["O", 0.9164, 0.459, 0.9125], ["O", 0.368, 0.9334, 0.4344], ["Si", 0.0479, 0.9928, 0.5876], ["Si", 0.1097, 0.675, 0.4864], ["Si", 0.4422, 0.1975, 0.8347], ["O", 0.5545, 0.7127, 0.7664], ["O", 0.3034, 0.4332, 0.5531], ["O", 0.0281, 0.8002, 0.9526]]}, "structure_after_r2scan": {"lattice_angstrom": [[11.361, 0.0, 0.0], [0.0, 11.361, 0.0], [0.0, 0.0, 33.948]], "sites_fractional": [["Ge", 0.065, 0.0558, 0.4199], ["Ge", 0.2185, 0.218, 0.4132], ["Ge", 0.9985, 0.5136, 0.4188], ["Ge", 0.3276, 0.7801, 0.442], ["Ge", 0.483, 0.0, 0.4058], ["Ge", 0.7007, 0.2052, 0.422], ["Ge", 0.5042, 0.5219, 0.415], ["Ge", 0.7214, 0.7246, 0.4179], ["Ge", 0.1177, 0.3778, 0.3787], ["Ge", 0.361, 0.1283, 0.3684], ["Ge", 0.1245, 0.8778, 0.3797], ["Ge", 0.3619, 0.6478, 0.3794], ["Ge", 0.6199, 0.3709, 0.3782], ["Ge", 0.8773, 0.1201, 0.3821], ["Ge", 0.6224, 0.8689, 0.3754], ["Ge", 0.8698, 0.6269, 0.3764], ["Ge", 0.9949, 0.2498, 0.3362], ["Ge", 0.2413, 0.991, 0.3324], ["Ge", 0.9992, 0.7517, 0.3364], ["Ge", 0.2478, 0.5032, 0.3376], ["Ge", 0.4996, 0.2521, 0.3335], ["Ge", 0.7533, 0.998, 0.3366], ["Ge", 0.4968, 0.7484, 0.334], ["Ge", 0.7481, 0.4963, 0.3357], ["Ge", 0.125, 0.125, 0.2928], ["Ge", 0.375, 0.375, 0.2928], ["Ge", 0.125, 0.625, 0.2928], ["Ge", 0.375, 0.875, 0.2928], ["Ge", 0.625, 0.125, 0.2928], ["Ge", 0.875, 0.375, 0.2928], ["Ge", 0.625, 0.625, 0.2928], ["Ge", 0.875, 0.875, 0.2928], ["Ge", 0.0, 0.0, 0.251], ["Ge", 0.25, 0.25, 0.251], ["Ge", 0.0, 0.5, 0.251], ["Ge", 0.25, 0.75, 0.251], ["Ge", 0.5, 0.0, 0.251], ["Ge", 0.75, 0.25, 0.251], ["Ge", 0.5, 0.5, 0.251], ["Ge", 0.75, 0.75, 0.251], ["Ge", 0.125, 0.375, 0.2092], ["Ge", 0.375, 0.125, 0.2092], ["Ge", 0.125, 0.875, 0.2092], ["Ge", 0.375, 0.625, 0.2092], ["Ge", 0.625, 0.375, 0.2092], ["Ge", 0.875, 0.125, 0.2092], ["Ge", 0.625, 0.875, 0.2092], ["Ge", 0.875, 0.625, 0.2092], ["Ge", 0.0, 0.25, 0.1673], ["Ge", 0.25, 0.0, 0.1673], ["Ge", 0.0, 0.75, 0.1673], ["Ge", 0.25, 0.5, 0.1673], ["Ge", 0.5, 0.25, 0.1673], ["Ge", 0.75, 0.0, 0.1673], ["Ge", 0.5, 0.75, 0.1673], ["Ge", 0.75, 0.5, 0.1673], ["Ge", 0.125, 0.125, 0.1255], ["Ge", 0.375, 0.375, 0.1255], ["Ge", 0.125, 0.625, 0.1255], ["Ge", 0.375, 0.875, 0.1255], ["Ge", 0.625, 0.125, 0.1255], ["Ge", 0.875, 0.375, 0.1255], ["Ge", 0.625, 0.625, 0.1255], ["Ge", 0.875, 0.875, 0.1255], ["Ge", 0.0028, 0.9957, 0.0839], ["Ge", 0.2552, 0.2489, 0.0815], ["Ge", 0.0031, 0.499, 0.0816], ["Ge", 0.2554, 0.7475, 0.0847], ["Ge", 0.4982, 0.9991, 0.0834], ["Ge", 0.7549, 0.2423, 0.0816], ["Ge", 0.5, 0.4925, 0.0847], ["Ge", 0.7533, 0.7536, 0.0851], ["Ge", 0.1366, 0.3778, 0.0381], ["Ge", 0.3722, 0.1113, 0.0369], ["Ge", 0.1277, 0.8673, 0.0436], ["Ge", 0.3802, 0.621, 0.0445], ["Ge", 0.6259, 0.3719, 0.0413], ["Ge", 0.8822, 0.1121, 0.0388], ["Ge", 0.621, 0.8693, 0.0444], ["Ge", 0.8815, 0.6384, 0.0425], ["Ge", 0.0302, 0.2261, 0.0014], ["Ge", 0.22, 0.0028, 0.9971], ["Ge", 0.0313, 0.7326, 0.9975], ["Ge", 0.248, 0.5292, 0.9969], ["Ge", 0.5115, 0.2335, 0.9985], ["Ge", 0.746, 0.9798, 0.0007], ["Ge", 0.5199, 0.7245, 0.0038], ["Ge", 0.7304, 0.5306, 0.0087], ["O", 0.4325, 0.6297, 0.7009], ["Si", 0.7282, 0.152, 0.9331], ["O", 0.4319, 0.8699, 0.529], ["O", 0.5901, 0.9734, 0.7197], ["O", 0.7164, 0.218, 0.4731], ["O", 0.5316, 0.3041, 0.8313], ["O", 0.6456, 0.4793, 0.8167], ["O", 0.0027, 0.0275, 0.5466], ["O", 0.676, 0.4918, 0.9006], ["O", 0.6891, 0.1926, 0.5471], ["O", 0.2284, 0.4448, 0.6271], ["Si", 0.8948, 0.9997, 0.8848], ["Si", 0.1967, 0.601, 0.7921], ["Si", 0.2678, 0.3315, 0.7843], ["O", 0.2068, 0.1107, 0.5242], ["Ga", 0.3884, 0.8962, 0.9335], ["Si", 0.8958, 0.7879, 0.6971], ["Ga", 0.0145, 0.0283, 0.6757], ["Si", 0.5188, 0.7563, 0.882], ["Si", 0.7468, 0.7143, 0.507], ["O", 0.5978, 0.9618, 0.5744], ["O", 0.8018, 0.3705, 0.7211], ["Si", 0.4747, 0.7389, 0.5168], ["O", 0.4104, 0.154, 0.8779], ["O", 0.423, 0.4687, 0.4545], ["O", 0.5127, 0.2827, 0.5067], ["O", 0.3975, 0.8627, 0.6888], ["Si", 0.7633, 0.7993, 0.923], ["O", 0.709, 0.3458, 0.6023], ["Si", 0.1987, 0.6632, 0.8583], ["Si", 0.0658, 0.1762, 0.7509], ["O", 0.297, 0.663, 0.821], ["Si", 0.7082, 0.9434, 0.744], ["Si", 0.8755, 0.37, 0.9458], ["O", 0.2159, 0.4592, 0.7892], ["O", 0.8406, 0.4532, 0.9823], ["O", 0.6012, 0.2763, 0.7399], ["Ga", 0.0629, 0.5959, 0.717], ["O", 0.1797, 0.7786, 0.8836], ["O", 0.429, 0.8653, 0.8835], ["O", 0.0431, 0.0619, 0.7781], ["O", 0.4033, 0.0939, 0.7075], ["O", 0.6202, 0.1398, 0.9029], ["O", 0.8633, 0.465, 0.7864], ["O", 0.7619, 0.2875, 0.9375], ["O", 0.8288, 0.8723, 0.8887], ["O", 0.4429, 0.7205, 0.4703], ["O", 0.2077, 0.6264, 0.5833], ["O", 0.1323, 0.6226, 0.9817], ["O", 0.1806, 0.6478, 0.7481], ["O", 0.9953, 0.0548, 0.6253], ["Ga", 0.5493, 0.3854, 0.7821], ["O", 0.7651, 0.7805, 0.4641], ["O", 0.3383, 0.504, 0.9553], ["O", 0.2554, 0.2297, 0.5908], ["O", 0.0669, 0.5936, 0.6526], ["Si", 0.3977, 0.7308, 0.6681], ["O", 0.4864, 0.7346, 0.632], ["O", 0.8175, 0.6664, 0.9248], ["O", 0.7883, 0.8578, 0.7175], ["O", 0.7628, 0.574, 0.4999], ["O", 0.4225, 0.7876, 0.971], ["O", 0.4016, 0.0744, 0.5634], ["Si", 0.9701, 0.7498, 0.5573], ["O", 0.8935, 0.2314, 0.5808], ["O", 0.7052, 0.871, 0.6346], ["O", 0.7226, 0.108, 0.6178], ["O", 0.2355, 0.5572, 0.8884], ["Ga", 0.5724, 0.4312, 0.8668], ["O", 0.8577, 0.0645, 0.8445], ["Si", 0.0684, 0.1008, 0.5125], ["Si", 0.753, 0.2173, 0.5883], ["O", 0.595, 0.491, 0.738], ["Si", 0.4772, 0.9829, 0.6898], ["Si", 0.6279, 0.7498, 0.7952], ["O", 0.1264, 0.1177, 0.9824], ["O", 0.7452, 0.6702, 0.7883], ["O", 0.0237, 0.4453, 0.7267], ["O", 0.079, 0.3693, 0.5726], ["O", 0.1957, 0.7855, 0.467], ["O", 0.9374, 0.6847, 0.7259], ["Si", 0.2649, 0.1031, 0.5681], ["O", 0.2685, 0.6795, 0.6554], ["O", 0.4092, 0.6392, 0.5428], ["O", 0.8704, 0.7183, 0.6546], ["O", 0.6661, 0.8823, 0.7853], ["O", 0.882, 0.4061, 0.5311], ["Ga", 0.1045, 0.8717, 0.9177], ["O", 0.4802, 0.2604, 0.949], ["O", 0.5576, 0.0555, 0.5052], ["O", 0.297, 0.2731, 0.8266], ["Ga", 0.893, 0.0696, 0.794], ["O", 0.0153, 0.2327, 0.5129], ["O", 0.9892, 0.591, 0.5006], ["Si", 0.484, 0.1451, 0.9181], ["Si", 0.6647, 0.382, 0.713], ["O", 0.7688, 0.8671, 0.9656], ["O", 0.6238, 0.6198, 0.9838], ["O", 0.1918, 0.0013, 0.5912], ["Si", 0.617, 0.1867, 0.507], ["O", 0.0058, 0.8459, 0.591], ["Ga", 0.4597, 0.1773, 0.7471], ["Si", 0.5583, 0.6298, 0.7223], ["O", 0.233, 0.9298, 0.9498], ["O", 0.4287, 0.4225, 0.8881], ["O", 0.0946, 0.6227, 0.8267], ["O", 0.9882, 0.2907, 0.9564], ["O", 0.626, 0.7854, 0.9121], ["Ga", 0.6461, 0.7207, 0.6404], ["O", 0.6147, 0.7332, 0.5227], ["O", 0.0932, 0.6208, 0.4387], ["O", 0.4505, 0.6421, 0.8995], ["Si", 0.7756, 0.5493, 0.8099], ["O", 0.3979, 0.3375, 0.7614], ["Si", 0.884, 0.5005, 0.496], ["Si", 0.9146, 0.3904, 0.7494], ["Si", 0.7218, 0.4606, 0.6297], ["Si", 0.3623, 0.532, 0.9083], ["O", 0.8621, 0.4859, 0.6401], ["Si", 0.198, 0.5862, 0.629], ["O", 0.8399, 0.7699, 0.5378], ["O", 0.033, 0.9873, 0.8911], ["O", 0.0015, 0.8814, 0.6907], ["O", 0.0541, 0.1503, 0.7046], ["O", 0.6754, 0.5833, 0.6131], ["O", 0.452, 0.1203, 0.7972], ["O", 0.8297, 0.5838, 0.8517], ["O", 0.9009, 0.4397, 0.4522], ["Si", 0.2155, 0.3651, 0.5866], ["O", 0.2148, 0.5861, 0.5049], ["O", 0.2726, 0.2514, 0.4604], ["Si", 0.2831, 0.5746, 0.5458], ["O", 0.0426, 0.0379, 0.4705], ["O", 0.575, 0.7328, 0.8389], ["O", 0.6752, 0.107, 0.9767], ["O", 0.5263, 0.0169, 0.6466], ["O", 0.9547, 0.6316, 0.5856], ["Si", 0.4973, 0.9891, 0.5429], ["Si", 0.968, 0.3096, 0.5501], ["O", 0.0717, 0.764, 0.5241], ["Si", 0.6406, 0.9872, 0.619], ["O", 0.5726, 0.1157, 0.4252], ["O", 0.6448, 0.4115, 0.6681], ["O", 0.7822, 0.0586, 0.7569], ["O", 0.8407, 0.0765, 0.9219], ["O", 0.6278, 0.6052, 0.4294], ["Si", 0.9314, 0.6086, 0.6318], ["Ga", 0.3957, 0.3318, 0.4779], ["O", 0.6587, 0.6713, 0.6934], ["O", 0.4472, 0.0398, 0.9465], ["O", 0.9559, 0.2617, 0.7663], ["O", 0.1901, 0.2419, 0.7586], ["Si", 0.8045, 0.5514, 0.8967], ["O", 0.9031, 0.4542, 0.909], ["O", 0.3727, 0.9293, 0.4349], ["Si", 0.0484, 0.9807, 0.5892], ["Si", 0.1102, 0.6715, 0.4871], ["Si", 0.421, 0.2055, 0.8338], ["O", 0.5356, 0.6993, 0.7632], ["O", 0.2982, 0.4319, 0.5535], ["O", 0.0044, 0.8137, 0.9554]]}, "definitions": "The barrier for holes is the channel's valence edge less the insulator's, and that for electrons is the insulator's conduction edge less the channel's. By our own rule, the glass's valence edge passes over one filled level for every 20 anions, which in oxides usually puts it 0.2 to 0.7 eV under the highest, and with nitrogen can put it further. Its conduction edge passes over up to as many empty levels that are spread over fewer than ten atoms.", "run_times": ["r²SCAN and HSE06 on the channel's crystal in our DFT code (8 atoms): 44 s on 16 vCPUs (Intel Xeon).", "melt, quench and vibrations of the glass with PET-MAD, 6 runs (116 atoms): 928 to 2,333 s each on 4 vCPUs (AMD EPYC, Intel Xeon).", "r²SCAN relaxation of the glass in our DFT code, 6 runs (116 atoms): 116 to 770 s each on 16 vCPUs (AMD EPYC, Intel Xeon).", "levels of the glass in our DFT code, once with HSE06 and twice with dielectric-dependent PBE0, 6 runs (116 atoms): 387 to 1,150 s each on 16 vCPUs (AMD EPYC, Intel Xeon).", "melt and quench of the insulator on the channel with PET-MAD, 10 runs (249 atoms): 586 to 1,186 s each on 16 vCPUs (Intel Xeon).", "r²SCAN relaxation of the stack in our DFT code, 10 runs (249 atoms): 223 to 527 s each on 16 vCPUs (AMD EPYC, Intel Xeon)."]}